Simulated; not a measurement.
{"formula": "EuSc3(BO3)4", "space_group": "C2/c", "property": "magnetic ordering temperature, exchange couplings and magnons", "method": {"name": "r²SCAN+U (U = 5.4 eV on Eu) linear response, with a classical Monte Carlo", "program": "The DFT code and UppASD 6.0.2", "known_error": "Our tests had too few crystals with such spins to give its error."}, "notes": ["These values belong to the calculated collinear order, which may well not be the real one, and another order would have others.", "The spins are turned slightly, with all the electrons free to relax, and the energy is mapped on E = −Σ J e·e over pairs of unit vectors, so a positive J favours parallel spins.", "The response is on a k-mesh of 45 points, with 412 empty bands and a smearing of 0.05 eV.", "The remaining notes are on the crystal's structure and ground state.", "r²SCAN puts Eu's filled 4f levels too high, which narrows the gap of a compound of divalent Eu or closes it, and its volume can be 5% too small. It also binds trivalent Eu too weakly, by about 0.6 eV for each Eu atom beyond its usual error, in our test against measurement.", "Beside the open 4f shell of trivalent Ce, Eu or Yb, the gap in r²SCAN usually opens at the 4f levels, and was 4 to 8 times too narrow in our tests on five oxides.", "r²SCAN can choose the wrong magnetic order, or give one to a crystal that really has none."], "caution": "Some of these results are doubtful; see the notes after them.", "values": {"curie_temperature_K": null}, "structure": {"cell": {"a": 7.599, "b": 9.876, "c": 12.04, "beta": 105.32}, "sites": [["Eu", "4e", 0, 0.0421, 0.25], ["Sc", "4e", 0, 0.5703, 0.25], ["Sc", "8f", 0.0479, 0.2493, 0.5272], ["B", "8f", 0.2023, 0.3026, 0.2253], ["B", "8f", 0.2422, 0.0239, 0.9977], ["O", "8f", 0.065, 0.2382, 0.1465], ["O", "8f", 0.0928, 0.0869, 0.9263], ["O", "8f", 0.1171, 0.4036, 0.932], ["O", "8f", 0.1665, 0.2787, 0.7057], ["O", "8f", 0.2095, 0.4401, 0.2412], ["O", "8f", 0.2526, 0.3847, 0.5051]], "relaxed_in": "r²SCAN", "starting_structure": "a measured one from the Crystallography Open Database"}, "ground_state": {"method": "r²SCAN", "program": "dft", "energy_above_hull_meV_per_atom": 11, "magnetic_order": "ferromagnetic", "kind_of_order_is_decided_in_this_method": false}, "notes_on_the_results": {"notes": ["In this calculation it is an insulator. Its spins are Eu 6.00 μB, with what they induce around them.", "No coupling reaches 0.01 meV, so its spins are as good as free, and there are no values.", "In our tests this response put near neighbours' couplings up to about 4 meV too far in favour of the order that it started from. With couplings as weak as these, that can decide whether the order is stable, and raise its temperature and its magnons' energies and speeds.", "The remaining notes are on the crystal's structure and ground state.", "Its Eu has a moment of about 6 μB, which marks it as trivalent, or nearly so. The real trivalent ion has no moment in its ground state, since its orbital moment, which is left out here, cancels its spin. r²SCAN also puts its one empty majority-spin 4f level at or just above the Fermi level, which closes any real gap or makes it far too narrow.", "The magnetic order is undecided, since the lowest states are too close to rank with confidence."]}, "run_times": {"this_property": ["r²SCAN+U single point (40 atoms, 45 k-points, spin-polarised, light settings): 19 s on 16 vCPUs (AMD EPYC).", "r²SCAN+U single point with exchange couplings (40 atoms, 45 k-points, spin-polarised): 8.3 min on 16 vCPUs (AMD EPYC).", "Together these used 2.3 vCPU-hours."]}}